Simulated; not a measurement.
{"formula": "Tm6Cu16Al7", "space_group": "Fm-3m", "property": "plasma frequency and Fermi velocity", "method": {"name": "r²SCAN", "program": "Our DFT code and BoltzTraP2 26.3.1", "known_error": "In our tests on 28 metals, its plasma frequencies missed the measured ones by 13% in the median and were mostly too high, most of all in the magnets Fe and FeSn, at 1.7 and 2.6 times the measured."}, "notes": ["BoltzTraP2 interpolated the bands from 752 irreducible k-points. The sums over the Fermi surface are at 300 K, without spin–orbit coupling. The plasma frequency is Drude's, unscreened. All electrons are taken to have one mean free path λ, which isn't calculated. Correlations that make electrons heavier are left out.", "The remaining notes are on the crystal's structure and ground state.", "Tm is calculated as trivalent, with its 4f electrons held in the core, so their moment and levels are left out. Its PAW file is pslibrary's, regenerated with an added f projector that was set by agreement with VASP."], "values": {"plasma_frequency_eV": 2.38, "rms_fermi_velocity_1e5_m_per_s": 2.83, "resistivity_times_mean_free_path_1e-16_ohm_m2": 27.3}, "structure": {"cell": {"a": 12.138}, "sites": [["Tm", "24e", 0.2878, 0, 0], ["Cu", "32f", 0.1218, 0.1218, 0.1218], ["Cu", "32f", 0.3269, 0.3269, 0.3269], ["Al", "4a", 0, 0, 0], ["Al", "24d", 0, 0.25, 0.25]], "relaxed_in": "r²SCAN", "starting_structure": "a calculated one from the Materials Project"}, "ground_state": {"method": "r²SCAN", "program": "our DFT code", "energy_above_hull_meV_per_atom": 0, "magnetic_order_without_4f_moments": "none"}, "notes_on_the_results": {"notes": ["On their own k-mesh, these sums have 0.42 states per eV and atom at the Fermi level."]}, "run_times": {"this_property": ["Our DFT code, r²SCAN single point with band energies, 12 runs (29 atoms, 5×5×5 k-mesh): from 16 s (bands at 16 k-points) to 2.8 min (bands at 320 k-points) on 16 vCPUs (AMD EPYC), summing to 18 min.", "BoltzTraP2, band interpolation and Boltzmann transport, 6 runs (29 atoms, 10 bands): from 3 s (16 irreducible k-points) to 16 s (752 irreducible k-points) on 4 vCPUs, summing to 34 s.", "Together these used 4.9 vCPU-hours."]}}